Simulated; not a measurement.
{"formula": "Mg2ZnSe2S", "space_group": "Cmc2_1", "property": "point defect", "of": {"defect": "S vacancy"}, "method": {"name": "r²SCAN supercell at one k-point, searched from several starting structures in PBEsol, corrected for its size, and set against HSE06's band edges", "program": "VASP 6.6.1, with our DFT code for the band edges and the permittivity, and pydefect 0.10.1 for the correction", "known_error": "Seven anion vacancies' levels were 0.6 eV from measured ones on average; formation energies were 0.5 eV off for Schottky and Frenkel pairs, nearly all in halides, and a like calculation of neutral oxygen vacancies was 0.8 eV off."}, "notes": ["Charges from +2 to −2 were calculated, in a supercell of 48 atoms whose images lie 9.6 Å apart. There, at one mean-value k-point, away from Γ, VASP relaxed 14 defect structures with PBEsol, and then, with r²SCAN, the best at each charge that the defect held. A relaxation stops, often at its first step in the second functional, once it is predicted to gain under 4 meV more in the first or 8 meV in the second, and that gain is counted. One that runs out of steps may have up to 50 meV left. The size correction (after Kumagai and Oba) uses a static permittivity of 7.2 to 7.8 by axis.", "The remaining notes are on the crystal's structure and ground state.", "The gap in r²SCAN is typically 20 to 30% too narrow, by our tests."], "caution": "Some of these results are doubtful; see the notes after them.", "values": {"host_band_gap_eV": 3.53, "stable_charges": [2, 0, -1], "transition_levels": [{"charges": "+2/0", "above_valence_band_eV": 1.73, "below_conduction_band_eV": 1.81}, {"charges": "0/-1", "above_valence_band_eV": 3.35, "below_conduction_band_eV": 0.19}], "formation_energy_with_fermi_level_at_valence_band_top_eV": {"+2": -1.23, "+1": 0.67, "0": 2.23, "-1": 5.57, "-2": 9.14}, "formation_energy_with_fermi_level_in_mid_gap_eV": 2.23, "growth_for_these_energies": {"favours_the_defect": "most", "chemical_potentials_from_elements_at_0_K_eV": {"S": -2.11}, "in_equilibrium_with": ["the phases into which the crystal would decompose, in its place", "elemental Zn", "solid MgS from the Materials Project", "solid MgSe from the Materials Project", "solid ZnSe from the Materials Project"]}, "opposite_growth": {"chemical_potentials_from_elements_at_0_K_eV": {"S": -0.44}, "in_equilibrium_with": ["the phases into which the crystal would decompose, in its place", "solid MgS from the Materials Project", "solid MgSe from the Materials Project", "solid MgSe₂ from the Materials Project"], "adds_to_formation_energy_eV": 1.67}, "unpaired_electrons": {"+2": 0, "0": 0, "-1": 1}, "capture_of_a_carrier": {"charge_before": 1, "captures": "hole", "zero_phonon_line_eV": 1.9, "relaxation_energy_eV": 1.19, "mean_phonon_energy_meV": 21, "huang_rhys_factor": 55.5, "classical_barrier_to_nonradiative_capture_eV": 0.11, "emission_peak_if_radiative_eV": 0.72, "emission_width_at_300_K_eV": 0.6}}, "structure": {"cell": {"a": 12.335, "b": 7.063, "c": 6.575}, "sites": [["Mg", "8b", 0.1598, 0.1744, 0], ["Zn", "4a", 0, 0.3483, 0.4813], ["Se", "8b", 0.1596, 0.1752, 0.6086], ["S", "4a", 0, 0.3472, 0.1233]], "relaxed_in": "r²SCAN", "starting_structure": "a calculated one from the Alexandria database"}, "ground_state": {"method": "r²SCAN", "program": "our DFT code", "energy_above_hull_meV_per_atom": 30, "magnetic_order": "none"}, "notes_on_the_results": {"notes": ["Aligned by the mean electrostatic potential, HSE06's valence-band top lies 0.38 eV below r²SCAN's, and its conduction-band bottom 0.04 eV above r²SCAN's, whose gap is 3.12 eV with the supercell's settings. Unless it is said below, a deep level stays put while those edges move, so its depth changes by that edge's shift.", "The level (+2/0) takes more than one electron at once (negative U), and there the charge +1 lies 0.17 eV higher.", "At a charge of +2, its 2 nearest Zn (at first 2.35 Å away) move about 0.7 Å outwards, and its 2 nearest Mg (at first 2.46 Å away) move about 0.6 Å outwards. At a charge of 0, its 2 nearest Zn (at first 2.35 Å away) move about 0.55 Å inwards, and its 2 nearest Mg (at first 2.46 Å away) move about 0.1 Å inwards. At a charge of −1, with one unpaired electron and 53% of the atoms' spin on two Zn, its 2 nearest Zn (at first 2.35 Å away) move by 0.4 to 0.6 Å inwards, and its 2 nearest Mg (at first 2.46 Å away) move about 0.35 Å inwards.", "At a charge of −2 it or the atoms near it can rearrange, but the best such structure that was found misses being stable by 0.04 eV where it comes nearest: one Zn atom nearby moves 1.1 Å, and then has 1 S at 2.56 Å, 1 Mg at 2.63 Å and 1 Se at 2.65 Å, while one other Zn atom moves 0.9 Å.", "These energies put the crystal 30 meV per atom above its competing phases of other formulas, so it is taken as level with them, which narrows the chemical potentials' range or fixes them.", "At a charge of +1 the defect can capture a hole from the valence-band top, which frees 1.90 eV. The atoms then move, by 6.1 amu^½ Å in mass-weighted distance, and give 1.19 eV to phonons, so the emission peaks at 0.72 eV. Of that relaxation, 0.20 eV is the correction for the cell's size, mostly for the ions' polarisation beyond it. The motion and its forces are only those within the cell. By the forces that set off that motion, the phonons' mean energy is 21 meV, and so the Huang–Rhys factor is 55. That makes the band 0.37 eV wide at half its height in the cold, and 0.60 eV at 300 K. The two states' parabolas cross 0.11 eV up, which is the classical barrier to capture without light. Any error in HSE06's gap passes into these energies. This capture is at the level (+2/+1), 1.90 eV above the valence-band top and 1.63 eV below the conduction-band bottom. That isn't among the levels above, since the state at a charge of +1 misses being stable by 0.17 eV where it comes nearest. In that state, with one unpaired electron and 39% of the atoms' spin on one Zn and two Mg, its 2 nearest Zn (at first 2.35 Å away) move by 0.2 to 0.6 Å outwards, and its 2 nearest Mg (at first 2.46 Å away) move by under 0.05 Å on average. Stiff modes rule the phonons' mean energy, so the Huang–Rhys factor is a lower bound. In our tests in GaN, this method's emission peaks were 0.15 to 0.9 eV too low.", "With the Fermi level less than 0.61 eV above the valence-band top its energy is below zero, so it would form until it had pushed the Fermi level back.", "Only the nearest neighbours are listed, so longer bonds may be left out. HSE06 often makes so wide a gap too narrow, by a few tenths of an eV or, in the widest, by over 2 eV, so levels may lie further from one edge or both than is given, and one just inside the true gap may be missed. The edges' error also passes into the formation energies of charged states, and of those with a shallow or localised carrier."]}, "run_times": {"this_property": ["Our DFT code, r²SCAN single point (12 atoms, 36 k-points): 10 s on 4 vCPUs (AMD EPYC).", "Our DFT code, HSE06 single point (12 atoms, 3×3×3 k-mesh): 38 s on 16 vCPUs (AMD EPYC).", "Our DFT code, r²SCAN single point with band energies (12 atoms, 64 k-points, bands at 4 k-points): 14 s on 4 vCPUs (AMD EPYC).", "Our DFT code, r²SCAN DFPT Γ-point phonons, permittivity and Born charges with their ground state (12 atoms, 36 k-points, further k-points of its own for the field's response): 40 s on 16 vCPUs (AMD EPYC).", "pydefect, finite-size charge corrections, 16 runs: 2 to 3 s each on 4 vCPUs, summing to 34 s.", "Its runs, timed or not, include those on the perfect crystal, and any on an element, but not those behind its hull of competing phases."]}}